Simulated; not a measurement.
{"formula": "SrCo4Sb12", "space_group": "Im-3", "property": "Mössbauer parameters", "of": {"nucleus": "121Sb"}, "method": {"name": "r²SCAN", "program": "dft", "known_error": "In our tests its isomer shifts missed 16 measured ones by 0.5 mm/s on average, and its quadrupole couplings missed 83 measured ones of various elements, three of them Sb's, by 10% in the median."}, "notes": ["The parameters are for atoms at rest. Velocities are for the γ ray of 37.13 keV. The coupling is eQVzz, for the ground level's tabulated quadrupole moment Q of −543 mb (Stone, IAEA, INDC(NDS)-0833, 2021).", "The hyperfine field rests on the calculated magnetic order, leaves out its orbital and dipolar parts, and isn't given as a value. At Sb in Pd₂MnSb it was 15% too large (Phys. Rev. C 13, OSTI 7362589).", "The isomer shift is against InSb, from the density at the nucleus by a straight line that is fitted to the measured shifts of 16 sites. In our tests that line put InSb itself at +0.47 mm/s, and not at zero. How well it ranks similar crystals hasn't been tested.", "Spin–orbit coupling is left out, which can move the gradients at and beside Sb. In our tests it moved some heavy elements' by next to nothing, and Bi's in Bi₂Se₃ by over half.", "The gradients are those of the magnetic state, whose order, uneven filling of the orbitals or slight distortion can give a site a gradient or an asymmetry that the structure's symmetry forbids.", "The remaining notes are on the crystal's structure and ground state.", "r²SCAN puts the magnetic metals Cr, Fe and Co too low in energy beside many of their compounds, so one that has been made can seem unstable, most of all where that element is among its competing phases.", "r²SCAN can give a metal moments that are too large, or that the real one lacks, and can choose the wrong order."], "structure": {"cell": {"a": 9.179}, "sites": [["Sr", "2a", 0, 0, 0], ["Co", "8c", 0.25, 0.25, 0.25], ["Sb", "24g", 0, 0.1612, 0.338]], "relaxed_in": "r²SCAN", "starting_structure": "a calculated one from the Alexandria database"}, "values": {"sites": {"Sb": {"isomer_shift_mm_per_s": -0.87, "quadrupole_coupling_mm_per_s": 6.43, "Vzz_1e21_V_per_m2": -14.7, "asymmetry": 0.47, "Vzz_axis": "along ⟨100⟩", "contact_hyperfine_field_T": null}}}, "ground_state": {"method": "r²SCAN", "program": "dft", "energy_above_hull_meV_per_atom": 44, "magnetic_order": "ferromagnetic"}, "notes_on_the_results": {"notes": ["At Sb the calculation gives a contact hyperfine field of +31.6 T, counted as positive along the crystal's net spin moment.", "By Löwdin's projections, Sb's valence shell holds 1.70 s and 3.33 p electrons, of which the p orbital along the axis of Vzz holds 1.20 electrons, and the two across it 1.06 each on average. These counts move charge from anions to cations, so they compare only between sites with like neighbours, and to about 0.03 electron. In our tests an imbalance of under 0.2 electron followed the gradient poorly. In a few test crystals an s electron was worth about −19 mm/s of shift, and a p electron +1."]}, "run_times": {"this_property": ["r²SCAN single point with electric field gradients, 2 runs (17 atoms, spin-polarised): 81 s (256 k-points) and 2.2 min (8×8×8 k-mesh) on 16 vCPUs (Intel Xeon).", "r²SCAN single point (17 atoms, 256 k-points, spin-polarised): 72 s on 16 vCPUs (Intel Xeon).", "Together these used 77 vCPU-minutes."]}}